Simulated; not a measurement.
{"step": "MoH2(EtCp)2* → MoH2(cyclo[C(CH2CH2)CHCHCHCH])(EtCp)* + H*", "abbreviations": {"EtCp": "ethylcyclopentadienyl, C7H9"}, "face": "Mo(110)", "about": "Part of a network of reactions for the thermal atomic layer deposition of Mo on itself. The slab was cut from the crystal at rev-vdW-DF2's lattice (a = 3.149 Å), and is 6.7 Å thick, with its lowest 50% of atoms held. In rev-vdW-DF2's tests of this slab with Cl, CO and an adatom, a finer k-mesh than the energies' moved an energy of adsorption by up to 0.03 eV (1.5%), a wider cell (where the site was the same) by 0.02 eV (0.8%), and more held layers by 0.02 eV (0.9%), where the percentages are of those energies' mean size. ", "method": "Plane-wave PAW DFT in our DFT code. rev-vdW-DF2 made the structures and vibrations, from starts that learned potentials proposed, and r²SCAN+rVV10, optB88-vdW and RPBE are single points on those structures. optB88-vdW is close kin to rev-vdW-DF2, so their agreement shows little, and RPBE has no dispersion, so it binds large fragments too weakly. A star marks what is adsorbed. Each fragment is alone in its cell on a clean face, where a film that grows is crowded and rough. Energies are electronic, with no zero-point energy unless they say so. The slab is Mo100, with its lowest 50 atoms held, in a cell of 1.75 nm² by 25 Å, with a dipole correction. Its k-mesh is 2×2 shifted for structures and 3×3 for energies, which are extrapolated from a Gaussian smearing of 0.2 eV. Each energy had a search for lower electronic states. rev-vdW-DF2's also tested for a magnet, and the other methods have spin only where it found one. Wavenumbers are with the slab held still, so by the reduced mass the stretch of a bond to one of its atoms is too low, by up to about half where that atom is much the lighter. Reactants and products are each at their lowest found, and apart, from runs that aren't among those timed here. For a metal complex that any cycle doses, a whole silane, H2, O2, O3 and N2O, that is only among the forms in which it lands from the gas. Free molecules and solids were relaxed in rev-vdW-DF2 too, in cells and meshes of their own, and each method has one cutoff for them and the slab. Atoms count as bonded within 1.22 times the sum of their covalent radii plus 0.1 Å, and hollows of different stacking aren't told apart.", "search": "The learned potential PET-MAD began 18 scans and 40 guesses with the bonds half made, and refined the lowest, which it also tried at 24 other places. Another learned potential climbed from 32 copies of the lowest tops. DFT tried 3 of the lowest paths, and a lower one may exist. Moves between sites and conformers are taken to be faster than the step. One calculator jumped between all these structures, which is the likely cause of any warning on its trajectory's energy.", "known_errors": ["Against 15 barriers of small molecules on Ru, Rh, Ir and NiAl, derived from measurements (three are those of functionals that match molecular beams, one of them RPBE), the mean absolute error was 0.41 eV (46% of the mean size) in rev-vdW-DF2, 0.50 (55%) in r²SCAN+rVV10, 0.35 (39%) in optB88-vdW and 0.16 (18%) in RPBE. On average rev-vdW-DF2 put the 7 from the gas 0.56 eV (77%) too low, the 5 splittings on the surface 0.29 eV (31%) too low and the 3 recombinations 0.28 eV (22%) too high. In rev-vdW-DF2, 29 differences between them of over 0.2 eV (0.87 on average) were 58% off, and 86% had the right sign. So rev-vdW-DF2 missed our pass mark (0.2 eV and 25%, with differences under 50% off and 85% right in sign). RPBE met it. Trends between faces are barely tested. No measured case had a halogen, a precursor or a large ligand, or was on Mo or a silicide.", "In all 26 whole reactions that were checked against tabulated enthalpies (of metal halides, carbonyls and RuO₄), all four methods put the way from the gaseous precursor to the film too far uphill, by a mean 1.6 to 1.9 eV a molecule (47% to 57% of the mean size). Their spread doesn't show this error, and how it's shared among the steps is unknown.", "A random 162 steps were searched again on PET-MAD alone, about three times as hard and from another seed. In rev-vdW-DF2 its top was over 0.1 eV lower (about 14% of a typical barrier) in 24, and that much higher in 11. Only 10 of the lower ones were converged saddles that lead to the products, and those were at most 0.5 eV lower.", "As a test of the program alone, VASP made r²SCAN+rVV10 single points on the same structures for 1099 steps of smaller fragments without spin. Its barriers differed from our DFT code's by a mean 0.004 eV (0.6% of their mean size), and by at most 0.03."], "outcome": "The top is a saddle that was converged on DFT's forces, with a negative curvature along its mode. DFT relaxations from its two sides gave the structures before and after it. Those could stop at 0.05 eV/Å, so either may be a shelf and no true minimum.", "top_above_the_reactants_eV": {"rev-vdW-DF2": 0.7, "r²SCAN+rVV10": 0.72, "optB88-vdW": 0.79, "RPBE": 1.02, "range": "0.32 eV, 40% of their mean size (0.09 eV without RPBE)"}, "top_above_the_free_molecule_eV": {"rev-vdW-DF2": -4.07, "r²SCAN+rVV10": -4.5, "optB88-vdW": -3.8, "RPBE": -1.16, "range": "3.34 eV, 99% of their mean size (0.70 eV without RPBE)", "signs": "agree"}, "reaction_energy_eV": {"rev-vdW-DF2": -0.48, "r²SCAN+rVV10": -0.55, "optB88-vdW": -0.45, "RPBE": -0.15, "range": "0.40 eV, 98% of their mean size (0.10 eV without RPBE)", "signs": "agree"}, "rates": {"about": "By transition-state theory, at kT/h over the highest in free energy of the top and the two sides, with no tunnelling, diffusion or count of equivalent paths. Where two fragments meet, a constant is per site, and is to be multiplied by both coverages. The adsorbate's atoms vibrate harmonically on a rigid slab, with imaginary modes and those under 50 cm⁻¹ raised to that, which understates the entropy of what is loosely bound.", "°C": [200, 300, 400], "forward": {"rev-vdW-DF2_zero_point_change_to_the_top_eV": -0.18, "rev-vdW-DF2_prefactor_over_the_top_at_300_°C_per_s": "9.5e+11", "log10_rate_constant_per_s": {"rev-vdW-DF2": [6.3, 7.4, 8.1], "r²SCAN+rVV10": [6.2, 7.2, 8.0], "optB88-vdW": [5.5, 6.6, 7.5], "RPBE": [3.0, 4.6, 5.8], "range": [3.3, 2.8, 2.3], "range_without_RPBE": [0.8, 0.8, 0.6]}}, "backward": {"rev-vdW-DF2_zero_point_change_to_the_top_eV": -0.05, "rev-vdW-DF2_prefactor_over_the_top_at_300_°C_per_s": "7.8e+12", "log10_rate_constant_per_s": {"rev-vdW-DF2": [0.7, 2.9, 4.5], "r²SCAN+rVV10": [-0.3, 2.1, 3.8], "optB88-vdW": [0.2, 2.4, 4.0], "RPBE": [0.9, 3.0, 4.6], "range": [1.2, 0.9, 0.8], "range_without_RPBE": [1.0, 0.8, 0.7]}}, "from_the_gas": {"about": "Of an ideal gas that is trapped at every collision, and then either leaves or takes this step, on 15 sites a nm².", "collisions_per_site_and_s_at_10_Pa": [4800.0, 4400.0, 4000.0], "log10_chance_per_collision": {"rev-vdW-DF2": [0.0, 0.0, 0.0], "r²SCAN+rVV10": [0.0, 0.0, 0.0], "optB88-vdW": [0.0, 0.0, 0.0], "RPBE": [0.0, 0.0, 0.0], "range": [0.0, 0.0, 0.0], "range_without_RPBE": [0.0, 0.0, 0.0]}}}, "in_rev-vdW-DF2": {"apart": {"MoH2(EtCp)2*": "Mo to 4 Mo; C to 1 Mo (×3); C to 3 Mo; C to 2 Mo (×2); H to 1 Mo (×2)", "MoH2(cyclo[C(CH2CH2)CHCHCHCH])(EtCp)*": "Mo to 4 Mo; C to 2 Mo (×3); H to 1 Mo (×2); C to 1 Mo (×2); C to 3 Mo; H to 2 Mo", "H*": "H to 3 Mo"}, "along_the_path": {"before": {"eV_against_the_top_on_the_structures_mesh": -0.69, "parting_C2–H5_Å": 1.12, "bonded": "Mo to 4 Mo; C to 1 Mo (×2); C to 3 Mo (×2); C to 2 Mo; H to 1 Mo (×2)"}, "top": {"eV_against_the_top_on_the_structures_mesh": 0.0, "parting_C2–H5_Å": 1.54, "bonded": "Mo to 4 Mo; C to 1 Mo (×3); H to 1 Mo (×3); C to 3 Mo (×2); C to 2 Mo"}, "after": {"eV_against_the_top_on_the_structures_mesh": -1.06, "parting_C2–H5_Å": 3.01, "bonded": "Mo to 4 Mo; C to 2 Mo (×3); H to 1 Mo (×3); H to 3 Mo; C to 1 Mo (×3)"}}, "at_the_top": {"bonds_to_the_slab_Å": {"Mo1–Mo(s)": [2.65, 2.76, 2.92, 3.1], "C2–Mo(s)": [2.37], "H5–Mo(s)": [1.82], "C9–Mo(s)": [2.15], "C10–Mo(s)": [2.43, 2.64, 2.65], "C12–Mo(s)": [2.14], "C14–Mo(s)": [2.33, 2.45], "C16–Mo(s)": [2.43, 2.65, 2.66], "H34–Mo(s)": [1.91], "H35–Mo(s)": [1.93]}, "own_bonds_Å": {"C2–C6": 1.52, "C6–C9": 1.51, "C9–C10": 1.46, "Mo1–C12": 2.42, "C10–C12": 1.49, "Mo1–H13": 2.1, "C12–C14": 1.5, "C9–C16": 1.48, "C14–C16": 1.52, "C18–C22": 1.53, "Mo1–C25": 2.32, "C22–C25": 1.5, "Mo1–C26": 2.31, "C25–C26": 1.43, "Mo1–C28": 2.32, "C26–C28": 1.44, "Mo1–C30": 2.35, "C28–C30": 1.43, "Mo1–C32": 2.33, "C25–C32": 1.44, "C30–C32": 1.42, "Mo1–H34": 1.82, "Mo1–H35": 1.85}, "bader_charge_e": -1.84, "bader_charges_e": {"Mo1": 0.85, "C2": -0.22, "C6": 0.08, "C9": -0.16, "C10": -0.26, "C12": -0.33, "C14": -0.29, "C16": -0.31, "C18": 0.03, "C22": 0.07, "C25": -0.12, "C26": -0.14, "C28": -0.2, "C30": -0.1, "C32": -0.14}, "work_function_eV": {"clean": 4.84, "with_it": 3.76}, "d_band_centre_of_the_bonded_atoms_when_clean_eV": -0.2, "largest_move_of_a_slab_atom_Å": 0.16, "wavenumbers_cm-1": "1079i 39 48 65 82 92 98 103 139 173 177 191 219 229 242 254 271 296 319 331 347 358 395 416 421 508 521 522 554 577 580 615 615 631 689 733 754 762 776 794 809 815 818 831 840 857 876 878 909 916 929 963 969 981 988 1015 1027 1027 1034 1045 1058 1073 1082 1116 1151 1184 1186 1202 1203 1212 1234 1245 1290 1297 1300 1325 1339 1349 1364 1375 1376 1382 1403 1423 1442 1449 1454 1643 2632 2804 2860 2869 2897 2904 2906 2938 2940 2943 2974 2995 3002 3018 3113 3118 3141", "structure_Å": "Mo1 0.00 0.00 2.19; C2 3.36 -6.37 2.48; H3 3.24 -7.27 3.10; H4 4.45 -6.15 2.43; H5 2.32 -6.88 1.47; C6 2.57 -5.20 3.04; H7 2.92 -4.96 4.07; H8 1.51 -5.49 3.13; C9 2.60 -3.94 2.20; C10 1.40 -3.13 2.01; H11 0.43 -3.52 2.36; C12 1.72 -1.69 2.25; H13 1.33 -1.25 3.22; C14 3.21 -1.60 2.03; H15 3.74 -0.83 2.61; C16 3.74 -3.02 1.98; H17 4.70 -3.26 2.46; C18 2.25 2.54 4.35; H19 2.60 2.23 3.36; H20 1.72 3.49 4.24; H21 3.14 2.72 4.98; C22 1.36 1.47 4.99; H23 1.94 0.54 5.16; H24 1.04 1.81 5.99; C25 0.12 1.14 4.21; C26 -0.55 1.98 3.25; H27 -0.20 2.94 2.89; C28 -1.77 1.34 2.85; H29 -2.59 1.81 2.26; C30 -1.88 0.12 3.59; H31 -2.69 -0.60 3.49; C32 -0.73 -0.01 4.41; H33 -0.51 -0.84 5.08; H34 -0.82 -1.60 1.91; H35 1.57 0.88 1.77; Mo(s) -1.14 -1.32 0.05; Mo(s) -1.93 1.26 0.11; Mo(s) 1.67 -1.28 0.15; Mo(s) 0.80 1.36 0.06; Mo(s) 3.47 -6.52 0.12; Mo(s) 2.58 -3.93 0.05; Mo(s) -0.17 -3.86 0.01; Mo(s) 4.37 -1.34 0.03; Mo(s) 5.31 -3.89 0.02"}}, "notes": ["Whatever has over nine atoms other than H is in a wider cell than the rest. Each energy is taken against its own cell's clean slab."], "doubts": ["Some of these results are doubtful; see the notes after them."], "notes_on_the_results": {"doubts": ["MoH2(EtCp)2* has a ring that lies on the slab, and holds its Mo by only one carbon, so it's well on the way to splitting.", "MoH2(cyclo[C(CH2CH2)CHCHCHCH])(EtCp)* has a ring that lies on the slab, and holds its Mo by only one carbon, so it's well on the way to splitting.", "On PET-MAD the molecule broke as it landed in 36 of 112 tries, so it probably also has a faster way to split than this one."]}, "run_times": ["a search for a fragment's poses with the learned potential PET-MAD (135 atoms): 2,221 s on 16 vCPUs (Intel Xeon).", "a search for a step's saddles with the learned potential PET-MAD (135 atoms): 1,180 s on 16 vCPUs (Intel Xeon).", "rev-vdW-DF2 search for a saddle and its ends in our DFT code, with the learned potential PET-MAD choosing the steps, 2 runs (135 atoms): 1,167 to 2,452 s each on 16 vCPUs (AMD EPYC).", "rev-vdW-DF2 relaxation of a slab in our DFT code (100 atoms): 112 s on 16 vCPUs (AMD EPYC).", "rev-vdW-DF2 single point on a slab in our DFT code, with a search for lower electronic states, 3 runs (100 to 135 atoms): 64 to 631 s each on 16 vCPUs (AMD EPYC).", "r²SCAN+rVV10 single point on a slab in our DFT code, with a search for lower electronic states, 2 runs (100 to 135 atoms): 253 to 265 s each on 16 vCPUs (AMD EPYC).", "optB88-vdW single point on a slab in our DFT code, with a search for lower electronic states, 2 runs (100 to 135 atoms): 78 to 155 s each on 16 vCPUs (AMD EPYC, Intel Xeon).", "RPBE single point on a slab in our DFT code, with a search for lower electronic states, 2 runs (100 to 135 atoms): 63 to 115 s each on 16 vCPUs (AMD EPYC).", "searches for saddles and their ends with a learned potential, and not DFT (135 atoms): 28 s on one shared H100.", "rev-vdW-DF2 force constants of an adsorbate by finite differences in our DFT code, 6 runs (135 atoms): 1,161 to 4,645 s each on 16 vCPUs (AMD EPYC, Intel Xeon)."]}